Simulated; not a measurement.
{"formula": "Hf", "space_group": "R-3m", "property": "plasma frequency and Fermi velocity", "method": {"name": "r²SCAN", "program": "The DFT code and BoltzTraP2 26.3.1", "known_error": "In our tests on 28 metals, its plasma frequencies missed the measured ones by 13% in the median and were mostly too high, most of all in the magnets Fe and FeSn, at 1.7 and 2.6 times the measured."}, "notes": ["BoltzTraP2 interpolated the bands from 306 irreducible k-points. The sums over the Fermi surface are at 300 K, without spin–orbit coupling. The plasma frequency is Drude's, unscreened. All electrons are taken to have one mean free path λ, which isn't calculated. Correlations that make electrons heavier are left out."], "values": {"plasma_frequency_eV": 4.3, "rms_fermi_velocity_1e5_m_per_s": 4.26, "resistivity_times_mean_free_path_1e-16_ohm_m2": 12.0, "lowest_plasma_frequency_eV": 3.87, "highest_plasma_frequency_eV": 4.5, "resistivity_times_mean_free_path_along_best_axis_1e-16_ohm_m2": 11.3, "resistivity_times_mean_free_path_along_worst_axis_1e-16_ohm_m2": 13.6}, "structure": {"cell": {"a": 3.19, "c": 22.916}, "sites": [["Hf", "3a", 0, 0, 0], ["Hf", "6c", 0, 0, 0.2226]], "relaxed_in": "r²SCAN", "starting_structure": "a calculated one from the Open Quantum Materials Database"}, "ground_state": {"method": "r²SCAN", "program": "dft", "energy_above_hull_meV_per_atom": 35, "magnetic_order": "none"}, "notes_on_the_results": {"notes": ["The plasma frequency is 4.50 eV in the ab plane and 3.87 along c, with a root mean square of 4.30. On their own k-mesh, these sums have 0.87 states per eV and atom at the Fermi level.", "The resistivity times λ is 11.3 × 10⁻¹⁶ Ω m² in the ab plane and 13.6 along c, with a harmonic mean of 12.0.", "The remaining notes are on the crystal's structure and ground state.", "Another structure of this formula, a measured one (COD 1539076) in space group P6_3/mmc, lies 35 meV per atom below the crystal."]}, "run_times": {"this_property": ["r²SCAN single point with band energies, 3 runs (3 atoms, 722 k-points): from 16 s (bands at 306 k-points) to 19 s (bands at 112 k-points) on 4 vCPUs (Intel Xeon), summing to 52 s.", "BoltzTraP2, band interpolation and Boltzmann transport, 2 runs (3 atoms, 6 bands): 5 s (112 irreducible k-points) and 5 s (306 irreducible k-points) on 4 vCPUs (AMD EPYC).", "Together these used 4.1 vCPU-minutes."]}}